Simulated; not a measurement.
{"material": "A free film of polar orthorhombic (Pca2₁) HfO2 with (111) faces, 3 layers of cations thick, at its crystal's own lattice, with 1 × (OH⁻ added on the polarisation's positive face and H⁺ added on its negative one) in the cell", "series": ["A free film of polar orthorhombic (Pca2₁) HfO2 with (111) faces, at its crystal's own lattice, with 1 × (OH⁻ added on the polarisation's positive face and H⁺ added on its negative one) in the cell. What changes is the thickness.", "A free film of polar orthorhombic (Pca2₁) HfO2 with (111) faces, 3 layers of cations thick, at its crystal's own lattice. What changes is what cancels the polarisation's bound charge.", "A free film of a compound in the phase polar orthorhombic (Pca2₁) with (111) faces, 3 layers of cations thick, at its crystal's own lattice, with 1 × (OH⁻ added on the polarisation's positive face and H⁺ added on its negative one) in the cell. What changes is the compound."], "method": "Plane-wave PAW DFT in VASP 6.6.1, with static nuclei and a 600 eV cutoff, on a neutral periodic film of Hf12O25H2 with 14 Å of vacuum and a dipole correction. It was cut from the crystal's r²SCAN+rVV10 structure (indexed on a cell of 5.225, 5.015 and 5.038 Å at 90.0°, 90.0° and 90.0°), with a face of 7.108 × 7.242 Å at 60.8°. Energies are on a 1×2 k-mesh that is shifted off Γ. Levels are on a 2×2 one with Γ, which can miss a band's edge, and so are HSE06's energies, as differences from r²SCAN+rVV10's. One-shot HSE06 is HSE06's energy and levels on r²SCAN+rVV10's orbitals, without self-consistency. There is no vibrational energy, substrate or electrode. The learned potential PET-MAD, with an electrostatic term of ours, relaxed 792 arrangements of a face on 1 cut of the crystal, with the inside held, and then 45 whole films. It also relaxed 2 starts made from the forms that like films take at another thickness or strain, in a smaller cell or in a like compound. With steps from PET-MAD, r²SCAN+rVV10 relaxed 3 structures, and this is the lowest that keeps the phase. The others ended +0.00 and +0.13 eV from it. No larger cell was searched, and no other phase unless this film or a like one fell into it. Every atom was free, with no symmetry. The other functionals' values are single points on that structure and on its crystal's. By our own marks, a film keeps its phase if at most a twentieth of its middle layers' bonds break, as few are new, and as vectors they lie within 0.35 Å of the crystal's on average. A bond that moves by over 1.2 Å counts as broken.", "known_errors": ["We have no measured energy for this sort of ending.", "The crystals' ionisation energies in HSE06, one-shot or self-consistent, against 9 from photoemission on oxides and GaN: 7% off on average (our mark is 10%), and 3 are too large in size; the changes between them are 71% off (mark 50%), and 24 of 27 go the right way. This missed our marks.", "A search with twice the effort, from another seed, found a lower form, by over 0.02 J/m², in 3 of 34 films with an ending or moved ions that keep their phase. The largest gain was 0.09 J/m², or 8% of their mean surface energy.", "The records give the forms so found, but a film with no such start may have missed as much.", "With hydrogen on the faces, the levels depend on which of several nearly tied arrangements is lowest. In 33 of our first 94 watered films with several forms, those within 0.1 eV of each other differed by over 0.5 eV in the vacuum's step, and by up to 1.9 eV, or 30% of an ionisation energy.", "In PBEsol, Quantum ESPRESSO's energies for each area differ from VASP's by 1.1% on average, in 82 of our bare films.", "On average over the 348 of our bare HfO2 films that had both, one-shot HSE06 differs from self-consistent HSE06 by 0.3% in the energy for each area, +0.05 eV (+0.6%) in the ionisation energy and +0.13 eV (+2.5%) in the gap.", "Another code, our DFT code, with its own PAW files, puts the polar, antipolar and tetragonal crystals' r²SCAN+rVV10 energies over the monoclinic's within 2.1 meV per cation of VASP's, and within 3.5%."], "thickness_at_the_crystal's_density_nm": 0.88, "r²SCAN+rVV10_phase": "Of the 53 bonds that its middle has as cut, it has broken 0, and it has made 0 new. As vectors they lie 0.10 Å from the crystal's. The coordination there is 6.7. So it keeps its phase.", "energies": {"about": "The film's energy over that of its crystal and the gases, for the area of its two faces, so it's their mean. The cell takes up 1 H2O, as free molecules at 0 K.", "surface_energy_J_per_m2": {"r²SCAN+rVV10": 1.284, "r²SCAN": 1.066, "PBEsol": 1.004, "LDA": 1.175, "one-shot HSE06": 0.978, "HSE06": 0.974, "spread_as_percent_of_the_main_value": 24}, "the_compound's_usual_phase": "monoclinic (P2₁/c)", "the_film's_energy_over_that_phase's_crystal_and_the_gases_meV_per_cation": {"r²SCAN+rVV10": 644.8, "r²SCAN": 559.5, "PBEsol": 529.1, "LDA": 597.5, "one-shot HSE06": 528.9, "HSE06": 527.8}, "its_own_crystal's_part_of_that_meV_per_cation": {"r²SCAN+rVV10": 44.8, "r²SCAN": 61.7, "PBEsol": 60.0, "LDA": 48.6, "one-shot HSE06": 71.9, "HSE06": 72.4}, "energy_of_the_change_from_the_bare_film_eV": {"for": "each pair of charges", "r²SCAN+rVV10": -2.215, "r²SCAN": -2.029, "PBEsol": -1.916, "LDA": -2.318, "one-shot HSE06": -1.747, "HSE06": -1.74, "methods_agree_on_the_sign": "yes"}}, "r²SCAN+rVV10_stress": {"about": "The film's stress beyond its crystal's, as the mean of its two faces. It's positive where a face would shrink, and x is along the cell's first axis.", "surface_stress_N_per_m": {"xx": 5.45, "yy": 3.01, "xy": 0.11}}, "r²SCAN+rVV10_polarisation": {"the_crystal's_bound_charge_by_formal_charges": "0.91 e on each face of the cell (33 μC/cm²), positive on the bottom", "opposite_charge_of_the_moved_ions_e": 1, "cations'_mean_shift_against_the_anions_along_x_y_and_the_normal_A": {"in_the_crystal": [0.204, -0.114, -0.168], "in_the_film's_middle": [0.202, -0.115, -0.18]}, "about_that_shift": "The film's is the crystal's, plus the mean change in each middle cation's offset from the centre of the 8 anions that are its nearest in the unstrained crystal. ", "that_shift_in_the_middle_along_the_crystal's_as_percent_of_it": 102}, "levels_eV": {"the_top's_vacuum_over_the_bottom's": {"r²SCAN+rVV10": -0.39, "r²SCAN": -0.39, "PBEsol": -0.37, "LDA": -0.37, "HSE06": -0.42}, "about_the_edges": "Against the vacuum beside each face. The film's own edges are its last filled and first empty levels, wherever in the film they lie. The crystal's edges are those of the bulk, placed by the mean potential at the middle layers' cations, so they leave out surface states and confinement.", "the_film's_own_edges": {"r²SCAN+rVV10": {"top": {"ionisation_energy": 6.12, "electron_affinity": 1.7}, "bottom": {"ionisation_energy": 6.5, "electron_affinity": 2.09}, "gap": 4.41}, "one-shot HSE06": {"top": {"ionisation_energy": 6.89, "electron_affinity": 1.23}, "bottom": {"ionisation_energy": 7.27, "electron_affinity": 1.62}, "gap": 5.66}, "HSE06": {"top": {"ionisation_energy": 6.79, "electron_affinity": 1.25}, "bottom": {"ionisation_energy": 7.21, "electron_affinity": 1.67}, "gap": 5.54}}, "the_crystal's_edges": {"r²SCAN+rVV10": {"top": {"ionisation_energy": 6.65, "electron_affinity": 1.67}, "bottom": {"ionisation_energy": 7.03, "electron_affinity": 2.06}, "gap": 4.98}, "one-shot HSE06": {"top": {"ionisation_energy": 7.4, "electron_affinity": 1.17}, "bottom": {"ionisation_energy": 7.78, "electron_affinity": 1.55}, "gap": 6.23}, "HSE06": {"top": {"ionisation_energy": 7.34, "electron_affinity": 1.2}, "bottom": {"ionisation_energy": 7.75, "electron_affinity": 1.62}, "gap": 6.14}}, "change_in_the_crystal's_ionisation_energy_from_the_bare_film_as_the_faces'_mean": {"r²SCAN+rVV10": -0.58, "one-shot HSE06": -0.58, "HSE06": -0.58, "methods_agree_on_the_sign": "yes"}}, "r²SCAN+rVV10_structure": {"about": "Coordinations are Hoppe's effective ones, with their weighted bond lengths. An anion's charge is Bader's, with its hydrogens'. A face's anions are those down to 1.2 Å under its outer layer of cations.", "space_group_within_0.05_A": "P1", "its_cut_leaves_two_like_faces": false, "the_crystal": {"coordination": 6.8, "bond_A": 2.131, "bader_charge_e": 2.67, "anions": ["4 O on 3 cations at 2.10 Å, -1.32 e", "4 O on 4 cations at 2.17 Å, -1.34 e"]}, "layers_of_cations_from_the_top": {"coordination": [5.9, 6.7, 6.1], "bond_A": [2.111, 2.13, 2.135], "bader_charge_e": [2.64, 2.66, 2.65]}, "spacings_between_them_A": [2.922, 2.954], "their_changes_from_the_crystal's_percent": [-0.6, 0.5], "each_face's_anions_and_any_foreign_ones_inside": {"top": ["1 O on 2 cations at 2.00 Å, -1.28 e", "4 O on 3 cations at 2.14 Å, -1.33 e", "2 O on 4 cations at 2.17 Å, -1.33 e", "1 OH on 2 cations at 2.19 Å, -0.70 e"], "bottom": ["1 O on 2 cations at 2.02 Å, -1.28 e", "4 O on 3 cations at 2.16 Å, -1.33 e", "2 O on 4 cations at 2.18 Å, -1.34 e", "1 OH on 2 cations at 2.25 Å, -0.69 e"]}, "cell_A": [[7.108, 0.0, 0.0], [3.538, 6.319, 0.0], [0.0, 0.0, 23.9]], "fractional_positions": {"H": "0.6131 0.6663 0.7073; 0.3769 0.8344 0.2927", "O": "0.5653 0.6212 0.6752; 0.0545 0.3297 0.6595; 0.6296 0.2216 0.6509; 0.1102 0.6977 0.6488; 0.4610 0.0020 0.6321; 0.9884 0.0479 0.5977; 0.4510 0.5424 0.5842; 0.8203 0.6352 0.5813; 0.2502 0.3113 0.5489; 0.7135 0.0148 0.5368; 0.3122 0.9047 0.5328; 0.7921 0.3552 0.5260; 0.1181 0.7010 0.5100; 0.6495 0.7251 0.4723; 0.1113 0.2222 0.4615; 0.4927 0.3148 0.4565; 0.8911 0.9980 0.4278; 0.3418 0.7287 0.4221; 0.9781 0.5861 0.4091; 0.4441 0.0446 0.4028; 0.7625 0.4022 0.3763; 0.3106 0.3972 0.3453; 0.7726 0.8944 0.3379; 0.0789 0.0498 0.3374; 0.4366 0.7149 0.3177", "Hf": "0.3004 0.3580 0.6286; 0.3045 0.8328 0.6193; 0.7910 0.3785 0.6181; 0.7904 0.9086 0.6170; 0.9849 0.0334 0.5038; 0.9661 0.5292 0.5014; 0.4606 0.5758 0.4972; 0.4499 0.0679 0.4915; 0.6403 0.7260 0.3810; 0.1200 0.2697 0.3771; 0.6335 0.1979 0.3760; 0.1221 0.7651 0.3654"}}, "run_times": ["a crystal's r²SCAN+rVV10 relaxation in VASP, with steps from PET-MAD (12 atoms): 430 s on 8 vCPUs (AMD EPYC).", "a search of the faces with the learned potential PET-MAD, 5 runs (36 to 39 atoms): 164 to 507 s each on 16 vCPUs (AMD EPYC, Intel Xeon).", "a film's r²SCAN+rVV10 relaxation in VASP, with steps from PET-MAD, 6 runs (36 to 39 atoms): 386 to 611 s each on 16 vCPUs (AMD EPYC, Intel Xeon).", "relaxations with the learned potential PET-MAD, 3 runs (36 to 39 atoms): 25 to 41 s each on 8 vCPUs (AMD EPYC, Intel Xeon).", "a film's single points in VASP, in r²SCAN+rVV10, r²SCAN, PBEsol and the LDA, with Bader's charges by critic2, 2 runs (36 to 39 atoms): 451 to 647 s each on 16 vCPUs (AMD EPYC).", "a film's one-shot HSE06 single point in VASP, after one in r²SCAN+rVV10, 2 runs (36 to 39 atoms): 454 to 715 s each on 16 vCPUs (AMD EPYC).", "a film's HSE06 single point in VASP, after one in r²SCAN+rVV10, 2 runs (36 to 39 atoms): 1,373 to 2,577 s each on 32 vCPUs (Intel Xeon).", "a crystal's single points in VASP, in r²SCAN+rVV10, r²SCAN, PBEsol and the LDA, with Bader's charges by critic2, 2 runs (12 atoms): 207 to 257 s each on 8 vCPUs (AMD EPYC).", "a crystal's one-shot HSE06 single point in VASP, after one in r²SCAN+rVV10, 3 runs (12 atoms): 124 to 188 s each on 8 vCPUs (AMD EPYC).", "a crystal's HSE06 single point in VASP, after one in r²SCAN+rVV10, 3 runs (12 atoms): 583 to 1,121 s each on 32 vCPUs (AMD EPYC).", "a crystal's r²SCAN+rVV10 relaxation in VASP, with steps from PET-MAD (12 atoms): 473 s on 16 vCPUs (AMD EPYC).", "a crystal's single points in VASP, in r²SCAN+rVV10, r²SCAN, PBEsol and the LDA, with Bader's charges by critic2 (12 atoms): 176 s on 16 vCPUs (AMD EPYC).", "a molecule's r²SCAN+rVV10 relaxation in VASP, and its single points in the other functionals (3 atoms): 457 s on 16 vCPUs (AMD EPYC)."]}